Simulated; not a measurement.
{"property": "adsorption energy", "adsorbate": "AlMeCl2", "adsorbate_name": "dichloro(methyl)aluminium", "adsorbate_formula": "CH3AlCl2", "surface": "bare α-Al₂O₃(0001)", "series": ["Adsorption of the methylaluminium chlorides on bare α-Al₂O₃(0001), changing the number of Cl", "Adsorption of compounds of Al on bare α-Al₂O₃(0001), changing the ligands", "Adsorption of AlMeCl2 on bare oxides, changing the oxide", "Adsorption of AlMeCl2 on α-Al₂O₃(0001), changing how the surface is ended"], "definition": "The energy of the slab with one adsorbate, less those of the relaxed clean slab and the free adsorbate, so that a negative one means binding. It has no zero-point, thermal or spin–orbit term.", "method": "Plane-wave PAW DFT, with a dipole correction and Gaussian smearing of 0.01 eV, extrapolated to none. r²SCAN+rVV10 relaxed the slabs at a cutoff of 570 eV with the Γ point. rev-vdW-DF2, RPBE-D3, HSE06-D3 and ωB97M-V are self-consistent single points on those structures, at 510 eV (570 for ωB97M-V). D3 is the dftd3 library's, with zero damping for RPBE and Becke–Johnson damping for HSE06. The free adsorbate is in a box, at Γ. The DFT code's cutoffs are the middle of a smooth edge, and its single points have its search for lower electronic states. The slab's runs have no spin, and that with the adsorbate was tested for a magnetic state.", "slab": "The slab was cut from the bulk crystal, with 4 Al–O₃–Al layers, of which the lowest is held. Its back is bare and relaxed. Its cell has 56 Al and 84 O, and one adsorbate on one side, which is 0.73 per nm².", "search": "The learned potential PET-MAD with D3 and another learned potential proposed poses from 240 starts and 48 further moves. DFT took a few steps in 6 trials, and went on to relax 4. The search was for the whole molecule, and didn't look for its reactions, whose products may lie much lower. Starts were put in contact, so a barrier may lie between the gas and a structure here.", "known_errors": "Against 25 measured energies of small molecules on bare MgO, TiO₂ and ZnO, r²SCAN+rVV10 passed our check. It missed them by 0.12 eV on average (20% of their mean), always binding too strongly, and changes between like cases by 0.08 eV (23%). The other methods' errors in the energies were 9% in rev-vdW-DF2, 17% in RPBE-D3, 24% in HSE06-D3 and 19% in ωB97M-V. None of those adsorbates had Al or Cl, so this case counts as unchecked. In 76 adsorptions of molecules on silicon and, less often, its oxide and nitride, mostly weak ones, the mean differences from our values corrected to CCSD(T) were 8% (0.05 eV) for r²SCAN+rVV10, 10% for rev-vdW-DF2, 12% for ωB97M-V, 15% for RPBE-D3 and 17% for HSE06-D3. In 70 random cases, two searches that were at least as thorough as this one differed by over 0.05 eV in five (by up to 1.2 eV, or about 50%), and in a sixth only one of them found a minimum with the molecule whole. So a lower structure is missed in a few per cent or more. In 25 cases, 1.3 to 2 times the area moved the energy by 0.02 eV on average (1%), and 0.19 at most. In 27 cases on nine crystalline faces, a slab half as thick again moved it by 0.01 eV on average (1%) and 0.08 at most, but on rutile TiO₂(110) the thickness moved it by up to 0.3 eV (12%).", "notes": ["The energies count from a single molecule, but its vapour can be largely dimers or larger clusters, from which it would bind less strongly."], "adsorption_energy_eV": {"r²SCAN+rVV10": -5.03, "rev-vdW-DF2": -4.6, "RPBE-D3": -4.43, "HSE06-D3": -5.17, "ωB97M-V": -4.97}, "agreement": "The 5 functionals agree on the sign. They span 0.74 eV, or 15% of r²SCAN+rVV10's value.", "log10_of_the_desorption_rate_per_s": {"about": "Only an estimate, which takes the binding energy for the barrier. Its prefactor of 1e16 per second is assumed, and could be off by two or three powers of ten. Each 0.1 eV of error in the energy is about another, and r²SCAN+rVV10 mostly binds too strongly, so the true rate is probably higher, and may lie outside the range. A reaction may come first.", "150 °C": {"r²SCAN+rVV10": -44, "range_over_the_functionals": [-46, -37]}, "300 °C": {"r²SCAN+rVV10": -28, "range_over_the_functionals": [-29, -23]}}, "in_r²SCAN+rVV10": {"geometry": {"about": "A bond here is a distance within 0.4 Å of the sum of two covalent radii, or 0.3 Å with H.", "binding": "Its Al is bonded to 3 O of the surface; 2 of its Cl are each bonded to 1 Al of the surface; its C is bonded to 1 Al of the surface.", "bonds_to_the_surface": {"adsorbate Al (which had bonds to 1 C and 2 Cl) to surface O (which had bonds to 3 Al)": {"ang": [1.86, 1.88, 1.94], "bond_index_ICOBI": [0.38, 0.4, 0.38]}, "adsorbate Cl (which had bonds to 1 Al) to surface Al (which had bonds to 3 O)": {"ang": [2.25, 2.26], "bond_index_ICOBI": [0.59, 0.59]}, "adsorbate C (which had bonds to 1 Al and 3 H) to surface Al (which had bonds to 3 O)": {"ang": [2.14], "bond_index_ICOBI": [0.38]}}, "height_of_its_lowest_Al_over_the_outermost_Al_and_O_ang": 1.17, "its_most_changed_bonds_free_and_adsorbed_ang": {"Al–Cl": [[2.087, 2.427], [2.087, 2.419]], "Al–C": [[1.923, 2.161]], "C–H": [[1.09, 1.116], [1.092, 1.09], [1.093, 1.093]]}, "angles_free_and_adsorbed_deg": {"at its bonded Al": [[116.7, 121.2, 122.1], [90.5, 90.7, 94.9]]}, "largest_move_in_the_slab_but_for_H_ang": {"Al": 0.38}, "shortest_distance_to_its_periodic_images_ang": 8.32}, "parts_of_the_energy_eV": {"straining_the_slab": 2.33, "straining_the_adsorbate": 3.52, "joining_the_two_in_those_shapes": -10.88}, "rVV10's_term_within_the_whole_eV": -0.44, "bader_charges_e": {"net_on_the_adsorbate's_atoms": 0.05, "at_its_closest_bonds_before_and_after": {"adsorbate Cl (which had bonds to 1 Al)": [-0.83, -0.84], "adsorbate Al (which had bonds to 1 C and 2 Cl)": [2.39, 2.54], "surface O (which had bonds to 3 Al)": [-1.71, -1.75], "adsorbate C (which had bonds to 1 Al and 3 H)": [-0.78, -0.86]}}, "dipole_of_the_free_adsorbate_debye": 2.0, "shift_of_the_vacuum_level_on_adsorption_eV": 0.12, "other_relaxed_structures": [{"binding": "Its Al is bonded to 3 O of the surface; 2 of its Cl are each bonded to 1 Al of the surface; its C is bonded to 1 Al of the surface.", "closest_bonds": ["adsorbate Al (which had bonds to 1 C and 2 Cl) to surface O (which had bonds to 3 Al), 1.86 Å", "adsorbate Al (which had bonds to 1 C and 2 Cl) to surface O (which had bonds to 3 Al), 1.87 Å"], "energy_from_the_same_zero_eV": -4.99}, {"binding": "2 of its Cl are each bonded to 1 Al of the surface; its Al is bonded to 1 Al and 3 O of the surface; its C is bonded to 1 Al of the surface.", "closest_bonds": ["adsorbate Cl (which had bonds to 1 Al) to surface Al (which had bonds to 3 O), 2.27 Å", "adsorbate Cl (which had bonds to 1 Al) to surface Al (which had bonds to 3 O), 2.28 Å"], "energy_from_the_same_zero_eV": -4.14}, {"binding": "It is split into CH3Al (bonded to the surface's O) and 2 × Cl (bonded to the surface's Al). Within the adsorbate 2 Al–Cl bonds opened. Within the slab 2 Al–O bonds formed.", "energy_from_the_same_zero_eV": -4.58}], "structure": {"about": "In Å, from the slab's nearest atom, with z along the outward normal.", "cell_ang": [[12.576, 0.0, 0.0], [-6.288, 10.891, 0.0], [0.0, 0.0, 28.0]], "adsorbate": ["Al -1.23 0.56 1.28", "C 0.43 1.23 2.48", "H 0.11 0.63 3.33", "H 0.29 2.28 2.73", "H 1.53 1.06 2.58", "Cl -2.77 1.86 2.63", "Cl -1.68 -1.41 2.62"], "nearest_atoms_of_the_slab": ["O 0.00 0.00 0.00", "O -1.58 1.94 0.05", "O -2.43 -0.38 0.08", "Al 1.33 1.07 0.54", "Al -3.18 2.60 0.55", "Al -2.22 -2.11 0.55", "Al -1.34 0.51 -1.40", "O 1.06 2.66 -0.03", "O 2.86 0.47 0.06", "O -0.71 -2.64 -0.04", "O -4.40 1.55 -0.03", "Al -0.44 3.11 -0.86", "Al 0.44 -1.57 -0.88", "Al -4.02 0.01 -0.84", "O -3.41 4.21 0.04", "O -3.51 -3.11 0.05", "O -0.85 4.61 0.05", "O -0.17 1.67 -2.16", "O -0.94 -1.08 -2.18", "O -2.93 0.96 -2.16", "O 3.63 3.08 0.05"]}}, "orbital_levels_from_the_vacuum_eV": {"about": "A thin slab's edges differ from a thick crystal's, and may be those of either face. An empty level within 1.2 eV of the vacuum is left out.", "r²SCAN+rVV10": {"clean_slab_over_the_whole_zone": {"highest_filled": -6.63, "lowest_empty": -1.29}, "free_adsorbate": {"highest_filled": -7.84, "lowest_empty": -1.33}, "with_the_adsorbate_on_the_mesh": {"highest_filled": -6.75, "lowest_empty": -1.35, "shares_of_those_on_the_adsorbate": [0.0, 0.05]}}, "HSE06": {"clean_slab_over_the_whole_zone": {"highest_filled": -7.37}, "free_adsorbate": {"highest_filled": -8.48, "lowest_empty": -1.29}, "with_the_adsorbate_on_the_mesh": {"highest_filled": -7.5, "lowest_empty": -1.28, "shares_of_those_on_the_adsorbate": [0.0, 0.06]}}}, "runs_below": "They are those on the slab with its adsorbate, and any that ran out of memory. The references' had like inputs, and are left out with their warnings. The first steps were stopped after six on purpose, which the DFT code can call a failure.", "run_times": ["relaxations with a learned potential, and not DFT (147 atoms): 39 s on one shared H100.", "search for poses with the learned potential PET-MAD-S 1.6.0 and D3 (147 atoms): 1,015 s on 16 vCPUs (Intel Xeon).", "r²SCAN+rVV10 first steps from several poses in the DFT code, 2 runs (147 atoms): 270 to 417 s each on 8 vCPUs (AMD EPYC, Intel Xeon).", "r²SCAN+rVV10 relaxation, 2 runs (147 atoms): 39 to 69 s each on 8 vCPUs (AMD EPYC).", "r²SCAN+rVV10 single point, 4 runs (147 atoms): 90 to 160 s each on 8 vCPUs (AMD EPYC).", "rev-vdW-DF2 and RPBE single points (147 atoms): 32 s on 8 vCPUs (AMD EPYC).", "HSE06 single point (147 atoms): 12 s on one H200.", "ωB97M-V single point (147 atoms): 24 s on one H200."]}